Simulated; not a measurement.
{"formula": "CaBi4O9", "space_group": "P2/c", "property": "large polarons", "method": {"name": "r²SCAN, by Fröhlich's model and Feynman's solution of it, from the band masses, the Born charges and the vibrations at Γ", "program": "dft", "known_error": "In our tests on six simple semiconductors and halides, the electrons' coupling lay within 20% of the value that follows from measurements in five (listed by Devreese, arXiv:cond-mat/0004497) and was half of it in CuCl (whose measured phonon we took from memory), and holes, edges of d or f bands and compounds of Pb, Bi or Po weren't tested."}, "notes": ["Spin–orbit coupling is left out. Where an edge is made of the levels of Bi, other than s levels, it can change that carrier's mass severalfold, and the other values change with the mass.", "Masses are in electron masses, at the polar phonons' energy from each band edge, and α is the Fröhlich coupling. The model leaves out short-range forces, which can trap a carrier whatever its α.", "Here k is in the reciprocal vectors of the cell that is given.", "The remaining notes are on the crystal's structure and ground state.", "The gap in r²SCAN is typically 20 to 30% too narrow, by our tests."], "caution": "Some of these results are doubtful; see the notes after them.", "values": {"electron_frohlich_coupling": 2.67, "electron_polaron_binding_meV": 130, "electron_polaron_mass_m_e": 2.2, "hole_frohlich_coupling": 3.55, "hole_polaron_binding_meV": 175, "hole_polaron_mass_m_e": 5.9, "mean_longitudinal_polar_phonon_meV": 46}, "structure": {"cell": {"a": 8.248, "b": 5.712, "c": 11.406, "beta": 129.98}, "sites": [["Ca", "2e", 0, 0.2399, 0.25], ["Bi", "4g", 0.202, 0.2992, 0.0497], ["Bi", "4g", 0.3882, 0.2491, 0.8541], ["O", "2f", 0.5, 0.4274, 0.25], ["O", "4g", 0.1062, 0.4219, 0.6372], ["O", "4g", 0.1792, 0.0747, 0.1744], ["O", "4g", 0.2694, 0.047, 0.9523], ["O", "4g", 0.2896, 0.4846, 0.4449]], "relaxed_in": "r²SCAN", "starting_structure": "a calculated one from the Materials Project"}, "ground_state": {"method": "r²SCAN", "program": "dft", "energy_above_hull_meV_per_atom": 26, "magnetic_order": "none"}, "notes_on_the_results": {"notes": ["ε∞ is 5.87 and ε₀ is 25.5, and 1/ε∞ − 1/ε₀, as a mean over directions, is 0.131. The longitudinal polar modes that screen most lie between 16 and 77 meV. One mean stands for them only roughly.", "Electrons, at the zone-boundary point k = (0.5, 0, 0): the conductivity mass is 1.1, and α uses ⟨√m⟩² = 1.3. Summed over the polar modes, α is 2.67, and with a mean phonon of 47 meV the length √(ħ/2mω) is 7.9 Å. The polaron is bound by 130 meV, and its mass is 2.2. With the band's anisotropy, the coupling adds to the polaron's mass, to first order, as α = 3.41 would in a round band. By direction and band, the masses run from about 0.54 to 6.1 or more, so one mass stands for them only roughly. Another valley at the zone-boundary point k = (0.5, 0.5, 0), 0.12 eV further from the gap, is left out.", "Holes, at the zone-boundary point k = (0, 0.5, 0): the conductivity mass is 2.5, and α uses ⟨√m⟩² = 2.3, over 2 bands. Summed over the polar modes, α is 3.55, and with a mean phonon of 47 meV the length √(ħ/2mω) is 5.9 Å. The polaron is bound by 175 meV, and its mass is 5.9. The bands' mixing, which is left out, would make the polaron heavier. By direction and band, the masses run from about 0.90 to 6.0 or more, so one mass stands for them only roughly. So heavy a carrier, with so short a length, may really be a small polaron, which this model doesn't describe.", "Each band within 0.12 eV of an edge is calculated out to 0.4 Å⁻¹ from it, and interpolated smoothly between the calculated directions. The conductivity mass is from the carriers' mean squared speed in those bands, by Boltzmann's weights. Their kT is set to two fifths of the phonons' energy, so that a parabolic band's current would be carried at that energy.", "For the coupling and the range of masses, a band is taken as a parabola in each direction, which understates α and the polaron's mass where it flattens further out. Where it doesn't reach the phonons' energy, the parabola is fitted where it comes nearest to that, and is rough. In the coupling, a split-off band counts by its Boltzmann factor at 300 K, or is left out if it's over 0.04 eV away and flat in some direction. A polaron's mass is the conductivity mass times the factor that Feynman's whole solution gives for the ellipsoid that best fits its band.", "With so narrow a calculated gap, ε∞ and a light band's mass can be far off, and the polarons' values with them."]}, "run_times": {"this_property": ["r²SCAN DFPT Γ-point phonons, permittivity and Born charges with their ground state (28 atoms, 48 k-points, further k-points of its own for the field's response): 8 s on one H100 GPU.", "r²SCAN single point with band energies, 2 runs (28 atoms, 24 k-points, bands at 105 k-points): 20 to 30 s each on 16 vCPUs (AMD EPYC).", "r²SCAN single point with band energies, 2 runs (28 atoms, 24 k-points): 13 s (bands at 5 k-points) and 29 s (bands at 6 k-points) on 4 vCPUs (Intel Xeon).", "r²SCAN single point with band energies (28 atoms, 24 k-points, bands at 5 k-points): 3 s on one H100 GPU.", "Together these used 16 vCPU-minutes and 11 s of an H100."]}}